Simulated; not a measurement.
{"formula": "C12H36Br2P4Tc", "space_group": "I-42m", "property": "phonon spectrum", "method": {"name": "harmonic phonons by finite displacements in r²SCAN+rVV10", "program": "Our DFT code for the forces and phonopy 4.13 for the interpolation, with our own scripts for the force constants and sums", "known_error": "In our tests of r²SCAN, 11 of 136 crystals with a measured structure had an imaginary mode, and in 7 crystals whose lowest mode was at 20i to 73i cm⁻¹, VASP's lay within 9 cm⁻¹ of it."}, "notes": ["Its magnetic state has less symmetry than its space group, as has any distortion that comes with it, which can split modes, and where it makes two kinds of one named point, the softer is listed.", "The LO–TO splitting is from Born charges and ε∞ found by perturbation theory in our DFT code with PBEsol+U, on the crystal as relaxed in PBEsol+U, with a U of 3.5 eV on Tc, so the longitudinal modes and the highest frequency are less sure than the rest.", "The zone's boundary is listed only where a wave doubles the cell.", "The low modes, which move whole molecules or free atoms against one another, weren't tested against measurement.", "A negative frequency is an imaginary one.", "Wavevectors q are in the reciprocal axes of the conventional cell.", "The remaining notes are on the crystal's structure and ground state.", "Without a U, the gap in r²SCAN+rVV10 of a compound with moments on an open d shell can be several times too narrow.", "r²SCAN+rVV10 can choose the wrong magnetic order, or give one to a crystal that really has none."], "caution": "Some of these results are doubtful; see the notes after them.", "values": {"has_imaginary_modes": null, "highest_frequency_cm-1": 3163, "optical_frequencies_at_gamma_cm-1": [-22, 46, 46, 66, 70, 90, 101, 106, 106, 107, 115, 128, 128, 130, 131, 134, 144, 153, 157, 164, 166, 173, 175, 178, 181, 184, 188, 192, 194, 199, 199, 204, 209, 212, 221, 231, 232, 232, 235, 252, 255, 270, 274, 278, 281, 285, 294, 312, 313, 324, 349, 352, 360, 380, 661, 666, 672, 684, 705, 707, 714, 716, 723, 727, 728, 731, 768, 774, 776, 787, 836, 836, 841, 843, 852, 862, 867, 872, 928, 933, 935, 936, 940, 947, 953, 956, 958, 959, 969, 994, 1271, 1272, 1284, 1284, 1284, 1288, 1290, 1291, 1301, 1304, 1306, 1319, 1417, 1422, 1423, 1423, 1426, 1427, 1431, 1436, 1440, 1442, 1443, 1448, 1450, 1451, 1451, 1453, 1454, 1462, 1463, 1464, 1465, 1469, 1476, 1476, 3018, 3019, 3019, 3020, 3021, 3021, 3022, 3022, 3022, 3024, 3024, 3025, 3110, 3110, 3111, 3112, 3112, 3112, 3113, 3114, 3116, 3116, 3119, 3120, 3136, 3137, 3141, 3141, 3144, 3144, 3148, 3149, 3153, 3154, 3161, 3163], "frequencies_at_zone_boundary_cm-1": {"q = (0, 0, 1)": [-24, 23, 28, 30, 31, 57, 60, 62, 84, 99, 102, 102, 113, 118, 127, 128, 135, 143, 144, 144, 150, 157, 168, 168, 169, 175, 178, 180, 181, 182, 190, 194, 195, 197, 197, 198, 209, 229, 232, 233, 236, 241, 254, 257, 266, 273, 276, 281, 294, 298, 313, 313, 320, 351, 352, 359, 379, 664, 669, 669, 680, 705, 706, 714, 716, 722, 727, 729, 733, 760, 771, 782, 793, 827, 833, 846, 853, 857, 857, 862, 873, 926, 934, 935, 944, 944, 953, 953, 954, 958, 963, 971, 987, 1271, 1273, 1274, 1284, 1287, 1288, 1288, 1297, 1300, 1302, 1310, 1319, 1417, 1421, 1422, 1422, 1426, 1432, 1438, 1438, 1439, 1441, 1445, 1446, 1450, 1452, 1453, 1454, 1455, 1456, 1459, 1459, 1469, 1469, 1472, 1484, 3019, 3019, 3020, 3020, 3020, 3022, 3022, 3022, 3022, 3024, 3024, 3025, 3110, 3110, 3111, 3112, 3112, 3112, 3114, 3114, 3116, 3116, 3119, 3120, 3136, 3137, 3141, 3141, 3144, 3144, 3148, 3149, 3153, 3154, 3161, 3162], "q = (1/2, 0, 1/2)": [19, 30, 39, 41, 46, 50, 60, 68, 87, 97, 99, 104, 105, 111, 128, 128, 133, 138, 144, 148, 150, 157, 163, 167, 168, 170, 173, 179, 181, 186, 191, 193, 195, 200, 203, 206, 218, 222, 227, 231, 235, 237, 252, 259, 270, 276, 278, 282, 285, 295, 314, 317, 321, 350, 352, 359, 381, 666, 668, 670, 680, 705, 707, 715, 716, 724, 726, 730, 730, 769, 772, 781, 783, 832, 838, 839, 846, 848, 863, 867, 869, 940, 942, 945, 946, 947, 948, 951, 952, 953, 958, 961, 986, 1271, 1273, 1281, 1283, 1286, 1287, 1291, 1292, 1302, 1304, 1311, 1316, 1420, 1422, 1423, 1424, 1427, 1431, 1432, 1434, 1435, 1436, 1444, 1446, 1447, 1450, 1452, 1455, 1456, 1458, 1459, 1465, 1471, 1473, 1475, 1476, 3019, 3019, 3020, 3020, 3021, 3021, 3022, 3022, 3023, 3023, 3024, 3025, 3110, 3110, 3111, 3112, 3112, 3112, 3114, 3114, 3116, 3117, 3119, 3120, 3136, 3137, 3141, 3141, 3144, 3144, 3149, 3149, 3153, 3154, 3162, 3162], "q = (1/2, 1/2, 0)": [36, 40, 40, 41, 47, 53, 67, 68, 87, 91, 95, 103, 104, 107, 125, 131, 134, 136, 139, 146, 156, 160, 163, 164, 168, 172, 175, 176, 181, 188, 190, 191, 194, 197, 198, 212, 219, 222, 222, 230, 233, 237, 258, 259, 271, 277, 280, 282, 283, 295, 316, 320, 321, 351, 352, 358, 384, 666, 670, 672, 677, 702, 709, 714, 717, 724, 727, 727, 732, 762, 776, 777, 791, 828, 836, 840, 841, 853, 863, 873, 874, 928, 934, 937, 942, 943, 952, 954, 955, 956, 970, 973, 986, 1267, 1278, 1279, 1285, 1286, 1286, 1290, 1291, 1300, 1310, 1311, 1313, 1421, 1421, 1427, 1427, 1428, 1429, 1430, 1432, 1434, 1435, 1442, 1444, 1446, 1451, 1456, 1457, 1458, 1459, 1460, 1461, 1465, 1472, 1476, 1480, 3018, 3019, 3020, 3020, 3020, 3022, 3022, 3022, 3023, 3023, 3024, 3025, 3109, 3110, 3111, 3112, 3112, 3112, 3114, 3114, 3116, 3116, 3119, 3120, 3136, 3137, 3141, 3141, 3144, 3144, 3148, 3149, 3153, 3154, 3161, 3162]}, "dispersion_cm-1": {"(ζ, 0, 0)": {"ζ = 0": [-22, 0, 0, 0, 46, 47, 67, 70, 90, 101, 106, 106, 107, 115, 128, 128, 130, "…", 3149, 3153, 3154, 3161, 3163], "ζ = 1/2*": [18, 28, 31, 40, 45, 50, 64, 69, 87, 96, 99, 103, 106, 112, 127, "…", 3149, 3153, 3153, 3162, 3162], "ζ = 1": [-24, 23, 28, 30, 31, 57, 60, 62, 84, 99, 102, 102, 113, 118, 127, "…", 3149, 3153, 3154, 3161, 3162]}, "(ζ, ζ, 0)": {"ζ = 0": [-22, 0, 0, 0, 46, 46, 66, 71, 90, 101, 106, 106, 107, 115, 128, 128, 130, "…", 3149, 3153, 3154, 3161, 3163], "ζ = 1/4*": [21, 25, 27, 33, 45, 49, 66, 71, 90, 96, 103, 104, 105, 106, 128, "…", 3149, 3149, 3153, 3154, 3161, 3162], "ζ = 1/2": [36, 40, 40, 41, 47, 53, 67, 68, 87, 91, 95, 103, 104, 107, 125, "…", 3149, 3153, 3154, 3161, 3162]}, "(0, 0, ζ)": {"ζ = 0": [-22, 0, 0, 0, 46, 46, 66, 70, 90, 101, 106, 107, 110, 115, 128, 128, 130, "…", 3149, 3153, 3153, 3161, 3163], "ζ = 1/2*": [-25, 20, 21, 40, 41, 44, 61, 66, 87, 100, 104, 104, 113, 115, 127, "…", 3148, 3149, 3153, 3153, 3161, 3163], "ζ = 7/12*": [-25, 22, 23, 38, 39, 49, 60, 65, 87, 100, 103, 103, 114, 115, 127, 128, "…", 3149, 3153, 3153, 3161, 3163], "ζ = 1": [-24, 23, 28, 30, 31, 57, 60, 62, 84, 99, 102, 102, 113, 118, 127, "…", 3149, 3153, 3154, 3161, 3162]}}, "density_of_states": {"bin_width_cm-1": 200, "percent_of_modes": [21, 14, 0, 10, 12, 0, 7, 15, 0, 0, 0, 0, 0, 0, 0, 22], "percent_imaginary": 0.1}, "mean_frequency_cm-1": null, "zero_point_energy_meV_per_atom": null, "vibrational_entropy_J_per_K_mol_atoms": null, "isochoric_heat_capacity_J_per_K_mol_atoms": null}, "structure": {"cell": {"a": 9.357, "c": 11.96}, "sites": [["Tc", "2a", 0, 0, 0], ["C", "8i", 0.2338, 0.2338, 0.4138], ["C", "16j", 0.1262, 0.3347, 0.1164], ["P", "8i", 0.1795, 0.1795, 0.0326], ["H", "8i", 0.1549, 0.1549, 0.441], ["H", "16j", 0.05, 0.4006, 0.0714], ["H", "16j", 0.0754, 0.2965, 0.1928], ["H", "16j", 0.1008, 0.2803, 0.6378], ["H", "16j", 0.1813, 0.3141, 0.3621], ["Br", "4e", 0, 0, 0.2187]], "relaxed_in": "r²SCAN+rVV10", "starting_structure": "a measured one from the Crystallography Open Database"}, "ground_state": {"method": "r²SCAN+rVV10", "program": "our DFT code", "energy_above_hull_meV_per_atom": 39, "magnetic_order": "ferromagnetic", "kind_of_order_is_decided_in_this_method": false}, "notes_on_the_results": {"notes": ["The force constants are from frozen waves at 5 distinct wavevectors, on a superlattice that is at least 17 Å across. One more wave was calculated, where the interpolation was imaginary.", "It isn't settled whether any mode is imaginary. The lowest calculated mode is 24i cm⁻¹ at the zone-boundary point q = (0, 0, 1). That mode's stiffness is within the calculation's noise of zero. It has 54% of its kinetic energy on C, 35% on H and 11% on P, and moves the atoms mostly perpendicular to c. H moves furthest.", "The optical frequencies at Γ are without the shift of the longitudinal modes, which takes none above the highest.", "The sums over the modes don't count as values, since they need every mode to be real, which is in doubt. With every imaginary mode, which is 0.1% of all, taken as a real one of the same size, the sums over the zone give a mean frequency of 1224 cm⁻¹, a zero-point energy of 227.7 meV per atom, and at 298 K an entropy of 12.0 and a heat capacity of 10.0 J/(K·mol of atoms). The lowest gap in the spectrum runs from 71 to 84 cm⁻¹.", "The forces are those of its calculated ferromagnetic order at 0 K.", "The dispersion's lines are in the reciprocal axes of the conventional cell, and run from Γ up to the wave that doubles the primitive cell. A point with * is interpolated, which is least sure for the lowest branches, and can make a real mode imaginary. At ζ = 0 the longitudinal modes have their shift for that direction. A mode with * that lies below the lowest calculated one may be the interpolation's own error. The moments make some equivalent directions unlike. Each line is only one of those, and its indices don't say which. Here the interpolation may well make the lowest modes too soft. Only the lowest and the highest modes are listed, and … stands for the rest.", "The remaining notes are on the crystal's structure and ground state.", "The magnetic order is undecided, since the lowest states are too close to rank with confidence.", "A distortion to a lower symmetry strains the crystal by up to 1.2% and shifts atoms by up to 0.09 Å, which is averaged out in the structure that is given."]}, "run_times": {"this_property": ["Our DFT code, r²SCAN+rVV10 single point, 482 runs (spin-polarised): from 38 s (55 atoms, 128 k-points) to 9.0 min (165 atoms, 48 k-points) on 16 vCPUs, summing to 27 h.", "Our DFT code, PBEsol+U single point, 3 runs (spin-polarised): from 14 s to 36 s (both of those: 110 atoms, 8 k-points) on 16 vCPUs, summing to 82 s.", "Our DFT code, PBEsol+U search for the lowest filling of the orbitals (110 atoms, 4 k-points, spin-polarised, light settings): 83 s on 4 vCPUs (Intel Xeon).", "Our DFT code, PBEsol+U relaxation, 2 runs (110 atoms, spin-polarised): 59 s (32 k-points, 2 steps) and 1.9 min (8 k-points, 12 steps) on 16 vCPUs (Intel Xeon).", "Our DFT code, PBEsol+U single point with band energies, 3 runs (55 atoms, 4×4×4 k-mesh, spin-polarised): from 59 s (bands at 48 k-points) to 62 s (bands at 29 k-points) on 16 vCPUs (Intel Xeon), summing to 3.0 min.", "Our DFT code, PBEsol+U DFPT permittivity and Born charges with their ground state (55 atoms, 3×3×3 k-mesh, further k-points of its own for the field's response, spin-polarised): 3.7 min on 16 vCPUs (Intel Xeon).", "phonopy, phonon spectrum and thermal properties from given force constants (55 atoms): 48 s on 4 vCPUs (Intel Xeon).", "phonopy, phonon density of states from given force constants (55 atoms): 6 s on 4 vCPUs (Intel Xeon).", "phonopy, phonon dispersion from given force constants (55 atoms): 3 s on 4 vCPUs (Intel Xeon).", "Together these used 430 vCPU-hours."]}}